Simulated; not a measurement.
{"series": "Exchange of iPr-amd in M(iPr-amd)2 with NH3, in the gas", "what_changes": "the central atom, M", "about": "These values are gathered from the members' own records, and the series may have further members that aren't given here. A pair of members is compared in the methods that have both. The methods disagree on it if two put it in opposite orders, each by more than any stated margin, and it's otherwise too close to tell if one is within that margin. Signs are counted likewise. A percentage is null where the mean size is within the margin. Agreement between methods doesn't show that they're right.", "quantities": [{"quantity": "the reaction's enthalpy at 298 K, in kJ/mol", "methods_and_checks": ["Single points, in Gaussian bases, on PBE0-D3(BJ) structures, with shared vibrational and spin–orbit terms. CCSD(T) is in a triple-zeta basis, with MP2's correction to quadruple zeta. A member may never have been made. The check that follows covers only the members that are marked as within it. On 30 measured exchange enthalpies (nearly all the mean, per ligand, of replacing all of a centre's halides, methyls or hydrides with HF or water), ωB97M-V is off by a mean of 5 kJ/mol (11%), and passes the marks that were set beforehand."], "members": [{"member": "Mg(iPr-amd)2", "ωB97M-V": 116.1, "PBE0-D3(BJ)": 120.0, "r²SCAN-D4": 119.9, "ωB97M(2)": 118.8}, {"member": "Mn(iPr-amd)2", "ωB97M-V": 93.8, "PBE0-D3(BJ)": 92.1, "r²SCAN-D4": 89.8, "ωB97M(2)": 96.5}, {"member": "Fe(iPr-amd)2", "ωB97M-V": 87.5, "PBE0-D3(BJ)": 85.9, "r²SCAN-D4": 84.1, "ωB97M(2)": 93.1}, {"member": "Co(iPr-amd)2", "ωB97M-V": 99.9, "PBE0-D3(BJ)": 96.8, "r²SCAN-D4": 91.6, "ωB97M(2)": 101.0}], "agreement": {"margin": 4.0, "all methods": {"on_each_member's_sign": {"agree": 4, "disagree": 0}, "on_each_pair's_order": {"agree": 4, "disagree": 0, "too_close_to_tell": 2}}, "PBE0-D3(BJ) against ωB97M-V": {"on_each_member's_sign": {"agree": 4, "disagree": 0}, "on_each_pair's_order": {"agree": 6, "disagree": 0}, "mean_difference": -0.625, "mean_absolute_difference_as_percent_of_the_mean_size": 2.6, "mean_absolute_difference_in_changes_between_members_as_percent_of_their_mean_size": 23.0}, "r²SCAN-D4 against ωB97M-V": {"on_each_member's_sign": {"agree": 4, "disagree": 0}, "on_each_pair's_order": {"agree": 5, "disagree": 0, "too_close_to_tell": 1}, "mean_difference": -2.98, "mean_absolute_difference_as_percent_of_the_mean_size": 4.9, "mean_absolute_difference_in_changes_between_members_as_percent_of_their_mean_size": 40.2}, "ωB97M(2) against ωB97M-V": {"on_each_member's_sign": {"agree": 4, "disagree": 0}, "on_each_pair's_order": {"agree": 5, "disagree": 0, "too_close_to_tell": 1}, "mean_difference": 3.02, "mean_absolute_difference_as_percent_of_the_mean_size": 3.0, "mean_absolute_difference_in_changes_between_members_as_percent_of_their_mean_size": 14.7}}}, {"quantity": "the saddle point's enthalpy over the separate reactants at 298 K, in kJ/mol", "methods_and_checks": ["Single points, in Gaussian bases, on PBE0-D3(BJ) structures, with shared vibrational and spin–orbit terms. CCSD(T) is in a triple-zeta basis, with MP2's correction to quadruple zeta. A member may never have been made. The check that follows covers only the members that are marked as within it. A check on 9 measured activation energies (of β-hydride elimination from alkyls of B, Al and Ga, and of the decay of SiH4, Si2H6 and GeH4) missed its marks, as only 5 gave a saddle in PBE0. With ωB97M-V added for such saddles, 9 of the same cases give one, and ωB97M-V is off by a mean of 10 kJ/mol (6.3%), and most on Si2H6, whose saddle lies under its products. Its changes between like molecules are 83% off, and too few are clear for a verdict. Any complex of the two reactants isn't calculated here. Where a Lewis acid meets a base such as NH3 or H2O, the barrier from their complex can be higher by 100 kJ/mol or more."], "members": [{"member": "Mg(iPr-amd)2", "note": "The saddle lies below the separate reactants, which first bind to each other. In enthalpy the saddle lies below the separate products, so parting those takes more than this barrier.", "ωB97M-V": -9.4, "PBE0-D3(BJ)": -20.4, "r²SCAN-D4": -21.6, "ωB97M(2)": -7.1}, {"member": "Mn(iPr-amd)2", "note": "The saddle lies below the separate reactants, which first bind to each other. In enthalpy the saddle lies below the separate products, so parting those takes more than this barrier.", "ωB97M-V": -11.0, "PBE0-D3(BJ)": -20.5, "r²SCAN-D4": -21.7, "ωB97M(2)": -7.7}, {"member": "Fe(iPr-amd)2", "note": "The saddle lies below the separate reactants, which first bind to each other. In enthalpy the saddle lies below the separate products, so parting those takes more than this barrier.", "ωB97M-V": -12.2, "PBE0-D3(BJ)": -24.6, "r²SCAN-D4": -24.5, "ωB97M(2)": -8.0}, {"member": "Co(iPr-amd)2", "note": "The saddle lies below the separate reactants, which first bind to each other. In enthalpy the saddle lies below the separate products, so parting those takes more than this barrier.", "ωB97M-V": -10.0, "PBE0-D3(BJ)": -23.9, "r²SCAN-D4": -23.6, "ωB97M(2)": -7.4}], "agreement": {"margin": 4.0, "all methods": {"on_each_member's_sign": {"agree": 4, "disagree": 0}, "on_each_pair's_order": {"agree": 0, "disagree": 0, "too_close_to_tell": 6}}, "PBE0-D3(BJ) against ωB97M-V": {"on_each_member's_sign": {"agree": 4, "disagree": 0}, "on_each_pair's_order": {"agree": 0, "disagree": 0, "too_close_to_tell": 6}, "mean_difference": -11.7, "mean_absolute_difference_as_percent_of_the_mean_size": 109.9, "mean_absolute_difference_in_changes_between_members_as_percent_of_their_mean_size": null}, "r²SCAN-D4 against ωB97M-V": {"on_each_member's_sign": {"agree": 4, "disagree": 0}, "on_each_pair's_order": {"agree": 0, "disagree": 0, "too_close_to_tell": 6}, "mean_difference": -12.2, "mean_absolute_difference_as_percent_of_the_mean_size": 114.6, "mean_absolute_difference_in_changes_between_members_as_percent_of_their_mean_size": null}, "ωB97M(2) against ωB97M-V": {"on_each_member's_sign": {"agree": 4, "disagree": 0}, "on_each_pair's_order": {"agree": 0, "disagree": 0, "too_close_to_tell": 6}, "mean_difference": 3.1, "mean_absolute_difference_as_percent_of_the_mean_size": 29.1, "mean_absolute_difference_in_changes_between_members_as_percent_of_their_mean_size": null}}}]}